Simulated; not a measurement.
{"formula": "SrZnF6", "space_group": "P-1", "property": "effective masses", "method": {"name": "r²SCAN without spin–orbit coupling or phonons, as the bare bands' conductivity masses, averaged over each edge's carriers at 300 K", "program": "Our DFT code and BoltzTraP2 26.3.1", "known_error": "We have no test on magnets, whose masses depend strongly on the functional."}, "notes": ["A carrier's mass is the harmonic mean over directions.", "The distance to the next band is the least at one k-point, among the states within 0.1 eV of the edge.", "A density-of-states mass is that of one band with both spins which would hold as many carriers.", "The moments are held in their order, which a real crystal may have lost at 300 K. Another order, even of nearly the same energy, can halve or double a heavy mass.", "Coordinates of k are in the reciprocal axes of the conventional cell.", "The remaining notes are on the crystal's structure and ground state.", "Where the moments lie on non-metals, the gap in r²SCAN can be far narrower than a hybrid functional's.", "r²SCAN can choose the wrong magnetic order, or give one to a crystal that really has none."], "caution": "Some of these results are doubtful; see the notes after them.", "structure": {"cell": {"a": 4.292, "b": 4.851, "c": 5.162, "alpha": 79.33, "beta": 91.16, "gamma": 82.56}, "sites": [["Sr", "1a", 0, 0, 0], ["Zn", "1h", 0.5, 0.5, 0.5], ["F", "2i", 0.1321, 0.7353, 0.6228], ["F", "2i", 0.2133, 0.4367, 0.1971], ["F", "2i", 0.4618, 0.1652, 0.7553]], "relaxed_in": "r²SCAN", "starting_structure": "a calculated one from the Alexandria database"}, "values": {"electron_mass_mₑ": 2.8, "electron_masses_by_direction_mₑ": {"at 14° from a": 1.4, "at 21° from b": 3.8, "at 21° from the normal to the ab plane": 22}, "electron_density_of_states_mass_mₑ": 3.0, "effective_density_of_conduction_states_at_300_K_per_cm3": 1.3e+20, "conduction_bottom_at": "zone-boundary point k = (0.5, 0, −0.5)", "distance_to_the_next_conduction_band_of_its_spin_eV": 0.07, "distance_to_the_conduction_bottom_of_the_other_spin_eV": "over 5", "hole_mass_mₑ": 3.0, "hole_masses_by_direction_mₑ": {"at 6° from [01−1]": 1.4, "at 27° from a": 4.5, "at 12° from [1−1−1]": 18}, "hole_density_of_states_mass_mₑ": 3.1, "effective_density_of_valence_states_at_300_K_per_cm3": 1.4e+20, "valence_top_at": "zone-boundary point k = (0, 0, 0.5)", "distance_to_the_next_valence_band_of_its_spin_eV": 0.57, "distance_to_the_valence_top_of_the_other_spin_eV": 0.23}, "ground_state": {"method": "r²SCAN", "program": "our DFT code", "energy_above_hull_meV_per_atom": 93, "magnetic_order": "ferromagnetic", "kind_of_order_is_decided_in_this_method": false}, "repeats": [{"of": "a calculation of effective masses", "report": ["Carrier masses, on the structure that our DFT code relaxed, by BoltzTraP2 on VASP's bands in r²SCAN without spin–orbit coupling, whose gap is 0.50 eV. They are averaged over the carriers in all of a band edge's valleys at 300 K, with one relaxation time. Below, k is in the reciprocal axes of the conventional cell.", "Electrons, whose edge lies at the zone-boundary point k = (0.5, 0, −0.5): 1.35 mₑ at 14° from a, 3.75 at 21° from b and 21.9 at 21° from the normal to the ab plane, with a harmonic mean of 2.84. Their density-of-states mass, that of one band with both spins which would hold as many carriers as all their valleys do, is 2.98 mₑ. At the edge's own wavevector, the next band of its spin lies 0.34 eV higher. Among the states within 0.1 eV of the edge, that vertical distance falls to about 0.07 eV. The other spin's edge lies about 6.15 eV higher.", "Holes, whose edge lies at the zone-boundary point k = (0, 0, 0.5): 1.38 mₑ at 6° from [01−1], 4.54 at 27° from a and 18.1 at 12° from [1−1−1], with a harmonic mean of 3.00. Their density-of-states mass, that of one band with both spins which would hold as many carriers as all their valleys do, is 3.12 mₑ. At the edge's own wavevector, the next band of its spin lies 0.89 eV lower. Among the states within 0.1 eV of the edge, that vertical distance falls to about 0.57 eV. The other spin's edge lies about 0.23 eV lower.", "Each run chooses its own uniform k-mesh, which here has 540 points, so part of any difference from another run may be the mesh's."], "run_times": {"this_calculation": ["BoltzTraP2, band interpolation and Boltzmann transport (8 atoms, 4 bands, 805 irreducible k-points): 19 s on 4 vCPUs (Intel Xeon)."]}}], "notes_on_the_results": {"notes": ["Electrons, whose edge lies at the zone-boundary point k = (0.5, 0, −0.5): 1.35 mₑ at 14° from a, 3.75 at 21° from b and 21.9 at 21° from the normal to the ab plane, with a harmonic mean of 2.84. Their density-of-states mass, that of one band with both spins which would hold as many carriers as all their valleys do, is 2.97 mₑ. At the edge's own wavevector, the next band of its spin lies 0.34 eV higher. Among the states within 0.1 eV of the edge, that vertical distance falls to about 0.07 eV. The other spin's edge lies about 6.18 eV higher.", "The gap of these bands, 0.47 eV, is well under HSE06's, 2.21, so their edges may be other states than the real ones, or have other shapes.", "The remaining notes are on the crystal's structure and ground state.", "Started from a learned potential's guess instead, DFT relaxes the crystal into another form, with space group R-3 and 12.29 Å³ per atom, which is 6 meV per atom lower, and which the energy above the hull doesn't count.", "The magnetic order is undecided, since the lowest states are too close to rank with confidence.", "The gap depends on the order: in r²SCAN and on the same k-points, another state, with opposed spins and no net moment, has a gap that is 0.27 eV wider."]}, "run_times": {"this_property": ["Our DFT code, r²SCAN single point with band energies, 5 runs (8 atoms, 400 k-points, spin-polarised): from 15 s (bands at 304 k-points) to 18 s (bands at 320 k-points) on 16 vCPUs (AMD EPYC), summing to 85 s.", "BoltzTraP2, band interpolation and Boltzmann transport (8 atoms, 4 bands, 805 irreducible k-points): 19 s on 4 vCPUs (AMD EPYC).", "Together these used 24 vCPU-minutes."]}}